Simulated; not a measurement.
{"formula": "TaNiRuCu", "space_group": "Pmmm", "property": "relaxed structure and formation energy", "method": {"name": "r²SCAN", "program": "dft", "known_error": "On alloys and other crystals with few anions or none in our tests, it missed measured formation enthalpies by 0.05 eV per atom and volumes by 1.5% on average. Its competing phases and elements may have used any of our builds. Put on one zero, their energies agreed within 0.13 meV per atom in nine of ten, but about one magnetic run in fifty ended in another state."}, "notes": ["A learned potential took the relaxation's first steps, and DFT finished it. No distortion of lower symmetry was looked for, except any that an order of spins or orbitals brings, so the crystal may be unstable against one.", "The values with spin–orbit coupling rest on a further run, with no atom moved. All the others leave it out.", "The hull is built from a list of measured and predicted phases of these elements, in the same method. Most of those were relaxed by a learned potential and then loosely by DFT, which in a few left the potential's cell as it was.", "In our tests the cohesive energies of 22 transition metals missed by 0.4 eV per atom on average, and a compound carries its elements' errors in proportion.", "The states at the Fermi level are averaged over about 0.1 eV.", "Our list of phases has no other structure of this formula, so none was compared."], "structure": {"cell": {"a": 3.5, "b": 3.79, "c": 3.975}, "sites": [["Ta", "1a", 0, 0, 0], ["Ni", "1d", 0.5, 0, 0.5], ["Ru", "1f", 0.5, 0.5, 0], ["Cu", "1g", 0, 0.5, 0.5]], "relaxed_in": "r²SCAN", "before_relaxation": {"source": "a calculated one from the Alexandria database", "space_group": "Pmmm", "cell": {"a": 3.553, "b": 3.807, "c": 4.017}, "sites": [["Ta", "1a", 0, 0, 0], ["Ni", "1d", 0.5, 0, 0.5], ["Ru", "1f", 0.5, 0.5, 0], ["Cu", "1g", 0, 0.5, 0.5]]}}, "values": {"formation_energy_eV_per_atom": -0.225, "energy_above_hull_meV_per_atom": 59, "cohesive_energy_eV_per_atom": 5.92, "band_gap_eV": 0.0, "states_at_fermi_level_per_eV_per_atom": 0.18, "unenhanced_sommerfeld_coefficient_mJ_per_K2_per_mol_of_atoms": 0.43, "density_g_per_cm3": 12.73, "volume_Å3_per_atom": 13.18, "magnetic_order": "none", "formation_energy_with_spin_orbit_eV_per_atom": -0.228, "band_gap_with_spin_orbit_eV": 0.0, "states_at_fermi_level_with_spin_orbit_per_eV_per_atom": 0.18, "dimensions_of_bonding": 3, "is_polar": false, "nearest_neighbours_Å": {"Ni–Cu": 2.58, "Ta–Ru": 2.58}, "neighbours": {"Ta": "4 Ru at 2.58 Å, 4 Ni at 2.65 Å and 4 Cu at 2.75 Å [cuboctahedron]", "Ni": "4 Cu at 2.58 Å, 4 Ta at 2.65 Å and 4 Ru at 2.75 Å [cuboctahedron]", "Ru": "4 Ta at 2.58 Å, 4 Cu at 2.65 Å and 4 Ni at 2.75 Å [cuboctahedron]", "Cu": "4 Ni at 2.58 Å, 4 Ru at 2.65 Å and 4 Ta at 2.75 Å [cuboctahedron]"}, "shortest_distances_of_other_pairs_Å": {"Ta–Ta": 3.5, "Ni–Ni": 3.5, "Ru–Ru": 3.5, "Cu–Cu": 3.5}, "lowest_mixture_of_other_formulas": [{"formula": "TaNi3", "space_group": "I4/mmm", "share_of_atoms": 0.333, "formation_energy_eV_per_atom": -0.341, "structure_is_from": "the Materials Project"}, {"formula": "Ta3Ru5", "space_group": "Pbam", "share_of_atoms": 0.333, "formation_energy_eV_per_atom": -0.401, "structure_is_by_analogy": true}, {"formula": "Cu", "share_of_atoms": 0.25}, {"formula": "TaRu", "space_group": "P2/m", "share_of_atoms": 0.083, "formation_energy_eV_per_atom": -0.429, "structure_is_from": "our own calculations"}], "energy_above_that_mixture_meV_per_atom": 59}, "notes_on_the_results": {"notes": ["The formation energy is relative to bcc Ta, ferromagnetic fcc Ni, hcp Ru and fcc Cu.", "No lower state came from starting with parallel spins.", "Its electrons could fill whole bands, but these overlap the next by at least 1.51 eV."]}, "run_times": {"relaxation_and_ground_state": ["The learned potential PET-OMat, first guess at the structure, which DFT may not use (4 atoms): 9 s on 4 vCPUs (AMD EPYC).", "r²SCAN single point, 4 runs (4 atoms): from 8 s (588 k-points, light settings) to 13 s (588 k-points, spin-polarised, light settings) on 4 vCPUs (Intel Xeon), summing to 42 s.", "r²SCAN relaxation (4 atoms, 672 k-points, 5 steps): 18 s on 4 vCPUs (Intel Xeon).", "r²SCAN relaxation (4 atoms, 4,004 k-points, 6 steps): 29 s on 16 vCPUs (Intel Xeon).", "r²SCAN single point with band energies (4 atoms, 784 k-points, bands at 615 k-points): 21 s on 4 vCPUs (Intel Xeon).", "r²SCAN single point with density of states (4 atoms, 2,662 k-points): 31 s on 4 vCPUs (Intel Xeon).", "r²SCAN+SOC single point with density of states (4 atoms, 2,662 k-points): 34 s on 16 vCPUs (Intel Xeon).", "Together these used 25 vCPU-minutes."]}}